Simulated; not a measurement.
{"formula": "Pb2TeO5", "space_group": "C2/c", "property": "effective masses", "method": {"name": "r²SCAN without spin–orbit coupling or phonons, as the bare bands' conductivity masses, averaged over each edge's carriers at 300 K", "program": "The DFT code and BoltzTraP2 26.3.1", "known_error": "In our tests against HSE06 with spin–orbit coupling, r²SCAN's mean masses were 8% off for the electrons of 12 semiconductors and 13% off for the holes of nine, which were mostly too light."}, "notes": ["A carrier's mass is the harmonic mean over directions.", "The distance to the next band is the least at one k-point, among the states within 0.1 eV of the edge.", "Spin–orbit coupling on its heavy atoms can change the masses markedly.", "Coordinates of k are in the reciprocal axes of the conventional cell.", "The remaining notes are on the crystal's structure and ground state.", "The gap in r²SCAN is typically 20 to 30% too narrow, by our tests.", "With spin–orbit coupling a gap in r²SCAN is usually too narrow, so it needn't be nearer the real one than the gap without."], "values": {"electron_mass_mₑ": 0.5, "electron_masses_by_direction_mₑ": {"along b": 0.41, "at 9° from the normal to the ab plane": 0.45, "at 9° from a": 0.75}, "electron_density_of_states_mass_mₑ": 0.79, "effective_density_of_conduction_states_at_300_K_per_cm3": 1.7e+19, "conduction_bottom_at": "near k = (1, 0.32, 0)", "distance_to_the_next_conduction_band_eV": 0.43, "hole_mass_mₑ": 1.6, "hole_masses_by_direction_mₑ": {"at 17° from the normal to the bc plane": 1.1, "along b": 1.6, "at 17° from c": 3.1}, "hole_density_of_states_mass_mₑ": 3.1, "effective_density_of_valence_states_at_300_K_per_cm3": 1.4e+20, "valence_top_at": "near k = (0.23, 0, 0.41)", "distance_to_the_next_valence_band_eV": 0.0}, "structure": {"cell": {"a": 13.125, "b": 5.761, "c": 7.564, "beta": 123.87}, "sites": [["Pb", "8f", 0.1587, 0.4907, 0.0026], ["Te", "4a", 0, 0, 0], ["O", "4e", 0, 0.1247, 0.25], ["O", "8f", 0.0553, 0.2978, 0.6282], ["O", "8f", 0.165, 0.1102, 0.1304]], "relaxed_in": "r²SCAN", "starting_structure": "a measured one from the Crystallography Open Database"}, "ground_state": {"method": "r²SCAN", "program": "dft", "energy_above_hull_meV_per_atom": 0, "magnetic_order": "none"}, "run_times": {"this_property": ["r²SCAN single point with band energies, 5 runs (16 atoms, 45 k-points): from 8 s (bands at 69 k-points) to 27 s (bands at 289 k-points) on 16 vCPUs (AMD EPYC), summing to 77 s.", "r²SCAN single point with band energies (16 atoms, 45 k-points, bands at 1 k-point): 11 s on 4 vCPUs (AMD EPYC).", "BoltzTraP2, band interpolation and Boltzmann transport (16 atoms, 6 bands, 570 irreducible k-points): 12 s on 4 vCPUs (AMD EPYC).", "Together these used 22 vCPU-minutes."]}}